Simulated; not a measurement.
{"formula": "NiNb3(PO4)6", "space_group": "P1", "property": "magnetic ground state among collinear orders", "method": {"name": "r²SCAN+U (U = 2.4 eV on Ni)", "program": "dft", "known_error": "On oxides and halides with a U in our tests, it told rightly whether a magnet has a net moment or is an antiferromagnet in 158 of 184, missed measured ordered moments by 0.3 μB on average, and gave an order to 10 of 11 that really have none. Its competing phases and elements may have used one too. Put on one zero, their energies agreed within 0.13 meV per atom in nine of ten, but about one magnetic run in fifty ended in another state."}, "notes": ["The moments are spins alone, and a site's is that within a sphere whose radius is about 0.4 of its atom's shortest bond.", "A label such as O5 counts that element's sites, in the structure's order.", "In our tests on oxides, the gap in r²SCAN with a U missed measured ones by 0.5 eV on average, and was about as often too wide as too narrow.", "With a U, an order of the d orbitals can distort a crystal far more than it really does."], "caution": "Some of these results are doubtful; see the notes after them.", "structure": {"cell": {"a": 8.495, "b": 8.541, "c": 8.846, "alpha": 61.44, "beta": 89.73, "gamma": 60.43}, "sites": [["Ni", "1a", 0, 0, 0], ["Nb", "1a", 0.2113, 0.5693, 0.645], ["Nb", "1a", 0.4933, 0.0089, 0.4874], ["Nb", "1a", 0.7068, 0.5782, 0.1316], ["P", "1a", 0.1033, 0.0702, 0.2999], ["P", "1a", 0.3087, 0.07, 0.8205], ["P", "1a", 0.373, 0.5144, 0.3063], ["P", "1a", 0.6125, 0.5014, 0.8136], ["P", "1a", 0.8243, 0.8029, 0.3036], ["P", "1a", 0.8824, 0.8064, 0.8145], ["O", "1a", 0.0707, 0.669, 0.7883], ["O", "1a", 0.1199, 0.0479, 0.1401], ["O", "1a", 0.1361, 0.8725, 0.4735], ["O", "1a", 0.1486, 0.0383, 0.8392], ["O", "1a", 0.1965, 0.682, 0.1516], ["O", "1a", 0.2575, 0.2845, 0.7946], ["O", "1a", 0.2603, 0.1006, 0.337], ["O", "1a", 0.3512, 0.4968, 0.4858], ["O", "1a", 0.3524, 0.0823, 0.6469], ["O", "1a", 0.4413, 0.2932, 0.3397], ["O", "1a", 0.4446, 0.4808, 0.7864], ["O", "1a", 0.4932, 0.8901, 0.9791], ["O", "1a", 0.5435, 0.5367, 0.2787], ["O", "1a", 0.5571, 0.7171, 0.6418], ["O", "1a", 0.5988, 0.5355, 0.9715], ["O", "1a", 0.6358, 0.9267, 0.3354], ["O", "1a", 0.7238, 0.9265, 0.6409], ["O", "1a", 0.7997, 0.323, 0.8406], ["O", "1a", 0.8134, 0.6493, 0.2657], ["O", "1a", 0.8418, 0.9718, 0.1501], ["O", "1a", 0.8549, 0.6417, 0.9682], ["O", "1a", 0.8743, 0.9679, 0.8453], ["O", "1a", 0.913, 0.2703, 0.2651], ["O", "1a", 0.9825, 0.659, 0.4823]], "relaxed_in": "r²SCAN+U (U = 2.4 eV on Ni)", "starting_structure": "a calculated one from the Materials Project"}, "values": {"magnetic_order": "ferromagnetic", "kind_of_order_is_decided_in_this_method": false, "net_moment_μB_per_formula_unit": 1.0, "magnetisation_T": 0.025, "site_moments_μB": {"Ni": 1.16, "O5": 0.04, "O2": -0.04, "O20": -0.05, "O4": -0.05, "O18": 0.04, "O22": -0.04}, "list_of_orders_from_another_structure_or_filling": [{"order": "parallel spins", "energy_meV_per_magnetic_atom": 0}, {"order": "spins opposed in all of the Ni–Ni pairs at 8.49 Å, all at 8.54 Å and all at 8.85 Å", "energy_meV_per_magnetic_atom": 0.4}, {"order": "spins opposed in all of the Ni–Ni pairs at 8.49 Å, none at 8.54 Å and none at 8.85 Å", "energy_meV_per_magnetic_atom": 0.5}, {"order": "spins opposed in none of the Ni–Ni pairs at 8.49 Å, all at 8.54 Å and none at 8.85 Å", "energy_meV_per_magnetic_atom": 0.6}]}, "ground_state": {"method": "r²SCAN+U", "program": "dft", "energy_above_hull_meV_per_atom": 12}, "notes_on_the_results": {"notes": ["By their coarse meshes of k-points, the list's energies can be several meV off.", "The runs in the list of orders had another structure, spin state or filling of the orbitals than the ground state, so their energies don't measure the coupling of its spins.", "The crystal's relaxation began in space group R3 with 34 atoms in the primitive cell, and didn't keep that symmetry.", "The magnetic order is undecided, since the lowest states are too close to rank with confidence. One of them has opposed spins and no net moment, and the values are for another. The spins lie 8.5 Å or more apart and hardly couple, so they would be paramagnetic at all but the lowest temperatures.", "This is the lowest state found from 13 collinear starts. The list's distances and energies, per Ni, are from rougher runs with fewer k-points, on one structure close to the final one. With the two compared states relaxed and with the full k-points, the best other state lies 0.4 meV per Ni higher. In the rougher runs, an opposed order at +0.8 meV per Ni has a gap in r²SCAN+U that is 0.10 eV wider than parallel spins'. The list leaves out further states, from +0.8 up.", "The starting structure's symmetry leaves electrons in a partly filled degenerate level, so strains that split it were tried too, and led to this state.", "Parallel spins gain 115 meV per Ni on leaving the crystal's symmetry, under which the electrons share a degenerate level's orbitals equally. That comes from filling some of those orbitals rather than others, together with the distortion, and mostly from the filling if the atoms hardly move.", "The electrons with a U may settle in several states, and this is the lowest that a search found in this cell. The orbitals with a U have less symmetry than the starting structure, and the atoms were free to follow."]}}